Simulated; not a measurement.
{"formula": "BiSCl", "space_group": "Pnma", "property": "an insulator's gap by self-consistent GW, with excitons in the screening", "method": {"name": "QSGW with the vertex, starting from the crystal as relaxed in r²SCAN+rVV10", "program": "VASP 6.6.1; our DFT code", "as_run": ["QSGW with the vertex, by VASP on top of our DFT code's G₀W₀, on the structure that r²SCAN+rVV10 relaxed in our DFT code, without spin–orbit coupling or phonons. Starting from HSE06, the levels and orbitals are iterated in both G and the screening, first plainly and then with the attraction between electrons and holes in the screening."], "by_quantity": ["band gap, least direct gap: QSGW with the vertex"], "in_general": "Quasiparticle self-consistent GW, with a vertex that adds the attraction between electrons and holes to its screening, and so removes most of plain QSGW's excess. A like method missed measured gaps by 0.3 eV on average over 101 crystals (Großmann and colleagues, 2025). Spin–orbit coupling and phonons, which both narrow gaps, are left out. Our DFT code calculates the first step and VASP the further cycles. Our own scripts extrapolate the first step in plane waves and k-points, add the cycles' change, corrected for their coarse mesh, and interpolate onto denser bands.", "caveats": ["The vertex's step is from 4 k-points, with 36 filled bands and 69 empty ones. The numerical error is about ±0.17 eV, its largest part from the vertex's bands and cycles."]}, "notes": ["QSGW with the vertex, by VASP on top of our DFT code's G₀W₀, on the structure that r²SCAN+rVV10 relaxed in our DFT code, without spin–orbit coupling or phonons. Starting from HSE06, the levels and orbitals are iterated in both G and the screening, first plainly and then with the attraction between electrons and holes in the screening.", "The attraction between electrons and holes makes the electrons screen more strongly, and that is what narrows the gap."], "values": {"band_gap_by_QSGW_with_the_vertex_in_eV": 2.97, "least_direct_gap_by_QSGW_with_the_vertex_in_eV": 3.05}, "structure": {"cell": {"a": 7.815, "b": 3.99, "c": 9.898}, "sites": [["Bi", "4c", 0.1394, 0.25, 0.1342], ["S", "4c", 0.3225, 0.25, 0.451], ["Cl", "4c", 0.0175, 0.25, 0.6909]], "relaxed_in": "r²SCAN+rVV10", "starting_structure": "a measured one from the Crystallography Open Database"}, "notes_on_the_results": {"notes": ["Band gap by QSGW with the vertex: 2.97 eV, indirect, from a point near k = (0, 0.19, 0) to Γ. At their nearest, the two edges' k-points lie 0.30 Å⁻¹ apart. The least direct gap is 3.05 eV, at Γ. Here k is in the reciprocal axes of the conventional cell.", "Between the two edge states HSE06 gives a gap of 2.56 eV, one step of GW from it gives 2.98, QSGW gives 3.23 and QSGW with the vertex gives 2.97.", "Spin–orbit coupling narrows r²SCAN's gap by 0.65 eV, which isn't included."], "on_the_method": {"uncertainty_of_the_calculation": {"band gap": "0.17 eV"}}}, "run_times": {"this_calculation": ["Our DFT code, G₀W₀@HSE06 quasiparticle energies with their ground state (12 atoms, 8 k-points, 757 bands, 100 eV screening cutoff): 65 s on 4 vCPUs (AMD EPYC).", "Our DFT code, G₀W₀@HSE06 quasiparticle energies with their ground state (12 atoms, 20 k-points, 757 bands, 100 eV screening cutoff): 40 s on 16 vCPUs (AMD EPYC).", "Our DFT code, G₀W₀@r²SCAN quasiparticle energies with their ground state, 3 runs (12 atoms, 2 k-points): from 11 s (757 bands, 100 eV screening cutoff) to 33 s (1,557 bands, 165 eV screening cutoff) on 4 vCPUs (AMD EPYC), summing to 62 s.", "Our DFT code, G₀W₀@r²SCAN quasiparticle energies with their ground state (12 atoms, 2 k-points, 3,010 bands, 260 eV screening cutoff): 67 s on 16 vCPUs (Intel Xeon).", "Our DFT code, r²SCAN+rVV10 single point with band energies, 2 runs (12 atoms, 36 k-points): 4 s (bands at 2 k-points) and 6 s (bands at 8 k-points) on 4 vCPUs (AMD EPYC).", "Our DFT code, r²SCAN single point, 2 runs (12 atoms): 6 s (36 k-points) and 9 s (126 k-points) on 4 vCPUs (AMD EPYC).", "Our DFT code, r²SCAN single point with band energies (12 atoms, 36 k-points, bands at 68 k-points): 13 s on 16 vCPUs (Intel Xeon).", "Our DFT code, r²SCAN single point with band energies, 2 runs (12 atoms, 36 k-points): 5 s (bands at 2 k-points) and 7 s (bands at 21 k-points) on 4 vCPUs (AMD EPYC).", "Our DFT code, r²SCAN+SOC single point with band energies (12 atoms, 36 k-points, with a search for the band edges over many further k-points): 10 s on 16 vCPUs (AMD EPYC)."]}}